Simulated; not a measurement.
{"property": "capture of carriers at a defect's level", "host": "β-Si₃N₄", "formula": "Si3N4", "space_group": "P6_3/m", "defect": "P on a site of Si next to an interstitial O", "symbol": "P_Si–O_i", "level": "(+1/0)", "method": "Every value is calculated by DFT, and not measured, in our plane-wave PAW DFT code. Each is under its method's name: the screened hybrid HSE06; DD-r²SCAN, which is r²SCAN with a share of 1/ε∞ = 0.248 of unscreened exact exchange; the middle-range hybrid HISS; or plain r²SCAN, whose gap is too narrow. The cell has 168 sites, on r²SCAN's lattice, with one mean-value k-point and smooth cutoffs centred on 510 eV (HSE06 and HISS) and 540 eV (DD-r²SCAN and r²SCAN). Each charge's start came from a search of many sites, shapes and spins in r²SCAN and HSE06, on an earlier build. HSE06 relaxed those starts. To find two states that a downhill path joins, one charge's structure is then given the other charge and relaxed. Each method relaxed both states at those spins, and followed each along the line through the minima, with closed shells kept unpolarised. Lower electronic states were searched for at both minima's structures, and not at the other points. The points take a looser SCF tolerance than the default, which moved a test's energy by under 0.2 meV. Where the carrier leaves its orbital on the defect, the difference of the two curves is extended as a straight line. Levels have Kumagai and Oba's correction (Phys. Rev. B 89, 195205), and count from that method's own band edges. The ions beyond the cell are added, as a second vibration that a point charge displaces, to the relaxation energies, Huang–Rhys factors, light, barriers and cross-sections. Cross-sections follow Alkauskas, Yan and Van de Walle (Phys. Rev. B 90, 075202), on each method's anharmonic curves. All take HSE06's electron–phonon coupling with the bands within 26 meV of the edge, uncorrected for the cell's charge, and a point charge's Sommerfeld factor at HSE06's harmonic mean mass. That analysis is by our own code. There is no spin–orbit coupling, dispersion term, vibrational entropy or narrowing of the gap by vibrations.", "lab_check": {"result": "This kind missed most of the marks that were set before it was compared with measurements. Only its levels passed. The figures are HSE06's, mostly for Si, Ge and GaN, and no gate oxide or silicon nitride was checked.", "levels": "Passed in HSE06 and DD-r²SCAN, and missed in the other two. 55 of 57 were found, and missed by 0.13 eV on average (10% of the gap), and by up to 0.67. DD-r²SCAN's missed by 0.13, HISS's by 0.18 and r²SCAN's by 0.28. Differences within a host missed by 0.14 eV, which is 90% of their mean size, though those over 0.2 eV had the right sign in 93% of pairs. The only three in oxides (Ga₂O₃ and ZnO) were all about 0.4 eV too shallow (34 to 71% of their depth). HSE06's gaps of GaN and AlN are 8% too narrow, and the other hybrids' 5 to 16% too wide. Oxides' gaps may be further off.", "relaxation_energies": "Missed. 20 were too large by 0.17 eV on average (53% of the measured mean), as an offset and not a factor, and the other hybrids' were larger still. In GaN about 0.07 eV of that comes from how the measured ones are defined. Changes within a host were good to 28%, and those over 0.1 eV had the right sign in 96% of pairs. Ten phonon energies were 37% too low, largely as they leave out the ions beyond the cell.", "light": "Missed. All 16 energies were too low, by 0.45 eV on average (17%; DD-r²SCAN's missed by 12% and HISS's by 11%) and by up to 1.3 in ZnO, though changes over 0.2 eV within a host all had the right sign. Ten widths in GaN were within 11% on average, but their order was unreliable.", "cross_sections": "Missed badly. 30 of 44 got a value. The 16 that release under three times their relaxation energy were off by a median factor of 10, and by up to 10⁵. The other 14 were off by a median factor of about 6,000, and by up to 10¹⁰ or more, nearly all too low, as were all 7 at attractive centres.", "barriers": "Missed. The cross-sections' own had a value for only 11, which missed by 0.02 eV on average, or as much as their size. Of the 16 classical barriers on the curves, 8 were under 0.1 eV, and the rest were 0.12 to 2.3 eV. So a high barrier or a small cross-section here doesn't show that the real capture is slow."}, "known_error": "A random sample, of 69 levels of 25 defects, was repeated in HSE06 in a cell about twice as large, at one k-point. In gaps over 2 eV the levels moved by 0.3% of the gap on average, the relaxation energies by 1.5% of their mean and the barriers by 5% of theirs. In narrower gaps those were 1.3%, 7% and 27%, the last mostly in a few cases. Cross-sections typically moved under twofold, but at worst by over 10⁵ (in Ge). By the later, fuller set of those repeats, about one in nine distances between the minima, and one in seven Huang–Rhys factors, moved by 10% or more. Searching 26 crossings in all coordinates changed their barriers by about 20% of their mean, and lowered 5 by over 0.1 eV. In a small cell, VASP's HSE06 repeated 172 sums of the two relaxation energies to 0.3% of their mean in the wider gaps, and to 0.5% in the narrower. In one more it ended in another electronic state, and was 55% higher. A barrier that rests on an extended curve is rough. Searching 61 defects again, with three times the random moves, found a lower state at 7 of their 183 stable charges (4%).", "definitions": "Q is the mass-weighted distance along the straight line from the higher charge's minimum (x = 0) to the lower's (x = 1). A charge's relaxation energy is its energy at the other's structure above its own minimum. Its phonon energy is from the cell's curvature along Q about that minimum, and its Huang–Rhys factor counts the phonons in its relaxation. A barrier on the curves is the least classical energy at which the two states meet, with the carrier at its band's edge. Tunnelling or a crossing off the line can make a real activation energy far lower, and a repulsive centre's field adds to it. Marcus's is (released − λ)²/4λ, for the mean relaxation energy λ, where the two are within twofold. A capture is inverted if it releases more than the final charge's relaxation energy. Light's energies are vertical ones, between the level and that band's edge. They're given where they lie in the gap and both charges keep the carrier on the defect, and don't show that it glows. A width is at half height, for a Gaussian. It takes one vibration along the line for all those in the cell, and so is narrower than they would give wherever soft and stiff ones both take part. A cross-section is for direct capture by many phonons alone, into one final structure, and is the coefficient over √(3kT/m), with the density-of-states mass. It leaves out capture through excited or hydrogen-like states, other vibrations, Auger capture and light, so a real one can be far larger. The carrier is taken to be in its band, though many oxides trap holes by themselves. A host's atom between the sites, with an empty site beside it, has sometimes just swung aside by about 1 Å, with its bonds whole. A small v is a vacancy.", "notes_with_values_in_HSE06_unless_they_name_another_method": ["Some of these results are doubtful; see the notes after them."], "band_gap_eV": {"HSE06": 5.77, "DD-r²SCAN": 6.95, "HISS": 6.62, "r²SCAN": 4.99}, "level_above_valence_band_eV": {"HSE06": 4.07, "DD-r²SCAN": 4.6, "HISS": 4.68, "r²SCAN": 3.35}, "distance_between_the_minima_u½Å": {"HSE06": 2.03, "DD-r²SCAN": 2.01, "HISS": 1.98, "r²SCAN": 2.06}, "longest_move_of_an_atom_Å": {"HSE06": 0.23, "DD-r²SCAN": 0.23, "HISS": 0.23, "r²SCAN": 0.24}, "part_of_each_relaxation_energy_from_ions_beyond_the_cell_eV": 0.21, "states": [{"charge": 1, "net_spin_μB": 0, "structure_in_HSE06": "One P lies on a 4-fold site of Si, with 4 N at 1.63 to 1.66 Å. One O lies between the sites, with 1 N at 1.42 Å and 1 Si at 1.69 Å. Those two atoms are 2.48 Å apart. Of the host's other atoms, these have drawn apart: Si–N from 1.73 to 2.43 Å.", "relaxation_energy_eV": {"HSE06": 1.85, "DD-r²SCAN": 1.95, "HISS": 1.97, "r²SCAN": 1.82}, "phonon_energy_meV": {"HSE06": 58, "DD-r²SCAN": 61, "HISS": 62, "r²SCAN": 58}, "Huang_Rhys_factor": {"HSE06": 30.0, "DD-r²SCAN": 30.0, "HISS": 30.0, "r²SCAN": 30.0}}, {"charge": 0, "net_spin_μB": 1, "structure_in_HSE06": "One P lies 0.39 Å from a 4-fold site of Si, with 4 N at 1.68 to 1.72 Å. One O lies between the sites, with 1 N at 1.44 Å and 1 Si at 1.67 Å. Those two atoms are 2.63 Å apart. Of the host's other atoms, these have drawn apart: Si–N from 1.73 to 2.49 Å.", "relaxation_energy_eV": {"HSE06": 1.33, "DD-r²SCAN": 1.54, "HISS": 1.52, "r²SCAN": 1.3}, "phonon_energy_meV": {"HSE06": 58, "DD-r²SCAN": 61, "HISS": 62, "r²SCAN": 57}, "Huang_Rhys_factor": {"HSE06": 21.0, "DD-r²SCAN": 23.0, "HISS": 23.0, "r²SCAN": 21.0}}], "electron_capture": {"reaction": "P_Si–O_i(+1) + e⁻ → P_Si–O_i(0)", "centre": "attractive", "energy_released_eV": {"HSE06": 1.69, "DD-r²SCAN": 2.35, "HISS": 1.95, "r²SCAN": 1.64}, "barrier_rests_on_an_extended_curve_in": "HSE06, HISS and r²SCAN", "barrier_on_the_curves_eV": {"HSE06": 0.01, "DD-r²SCAN": "not found, as the level stops moving", "HISS": 0.02, "r²SCAN": 0.01}, "Marcus's_barrier_eV": {"HSE06": 0.0, "DD-r²SCAN": 0.05, "HISS": 0.01, "r²SCAN": 0.0}, "emitted_light_eV": {"HSE06": 0.37, "DD-r²SCAN": 0.82, "HISS": 0.43, "r²SCAN": 0.34}, "absorbed_light_that_frees_the_carrier_eV": {"HSE06": 3.54, "DD-r²SCAN": 4.3, "HISS": 3.92, "r²SCAN": 3.46}, "doubts_on_the_cross_section": "A value over 6.0e-14 cm² passes what s-wave scattering allows at 300 K, so it only shows that the capture is very fast.", "direct_multiphonon_cross_section_at_300_K_cm²": {"HSE06": 6.5e-13, "HISS": 5.1e-13, "r²SCAN": 7.1e-13}, "its_range_among_the_hybrids_in_decades": 0.1, "in_HSE06": {"coupling_eV_per_u½Å": 0.092, "coupling_taken_at": "P_Si–O_i(0)", "Sommerfeld_factor_at_300_K": 14.0, "coefficient_at_300_K_cm³_per_s": 8.9e-06, "cross_section_cm²": {"150 K": 1.3e-12, "450 K": 4.2e-13}, "its_activation_energy_near_300_K_eV": -0.03}}, "hole_capture": {"reaction": "P_Si–O_i(0) + h⁺ → P_Si–O_i(+1)", "centre": "neutral", "energy_released_eV": {"HSE06": 4.07, "DD-r²SCAN": 4.6, "HISS": 4.68, "r²SCAN": 3.35}, "Marcus's_barrier_eV": {"HSE06": 0.97, "DD-r²SCAN": 1.17, "HISS": 1.23, "r²SCAN": 0.51}, "emitted_light_eV": {"HSE06": 2.22, "DD-r²SCAN": 2.65, "HISS": 2.7, "r²SCAN": 1.53}, "its_width_at_0_K_eV": {"HSE06": 0.81, "DD-r²SCAN": 0.83, "HISS": 0.85, "r²SCAN": 0.78}, "absorbed_light_that_frees_the_carrier_eV": {"HSE06": 5.4, "DD-r²SCAN": 6.13, "HISS": 6.2, "r²SCAN": 4.65}, "direct_multiphonon_cross_section_at_300_K_cm²": {"HSE06": 3.4e-23, "DD-r²SCAN": "under 1e-24", "HISS": "under 1e-24", "r²SCAN": 1.8e-20}, "in_HSE06": {"coupling_eV_per_u½Å": 0.008, "coupling_taken_at": "P_Si–O_i(0)", "Sommerfeld_factor_at_300_K": 1.0, "coefficient_at_300_K_cm³_per_s": 3.9e-16, "cross_section_cm²": {"150 K": 1.4e-23, "450 K": 1.5e-22}, "its_activation_energy_near_300_K_eV": 0.07}}, "agreement_between_methods": {"the_level_lies": {"in the gap's upper half": "HSE06, DD-r²SCAN, HISS and r²SCAN"}, "the_lower_barrier_on_the_curves_is": {"the electron's": "HSE06, HISS and r²SCAN"}, "the_electron's_capture_is": {"inverted": "HSE06, DD-r²SCAN, HISS and r²SCAN"}, "the_hole's_capture_is": {"inverted": "HSE06, DD-r²SCAN, HISS and r²SCAN"}, "range_of_λ_among_the_hybrids_as_percent_of_its_mean": 9}, "atoms_in_HSE06": {"orbital_that_takes_the_carrier": "By Löwdin's projections at x = 0.5 and one k-point, which can make like atoms differ, it has 36% on P1 (mostly p), 9% on Si3 (mostly p), 7% on N2 (mostly p), 7% on N4 (mostly s), 7% on N3 (mostly s) and 5% on Si6 (mostly p), and 3% on the half of the atoms that is furthest from the defect.", "bonds_and_near_distances_that_change_most_Å_from_+1_to_0": ["N1–P1 1.641 → 1.724", "N4–Si6 1.822 → 1.754", "N2–P1 1.625 → 1.688", "Si5–N3 1.793 → 1.743", "N5–Si3 1.724 → 1.774", "Si4–N2 1.782 → 1.735"], "columns": "atom | place at x = 0, in Å from the defect's middle | move to x = 1, in Å | moments at x = 0 and 1, in μB | Bader charges likewise", "nearest_atoms": ["P1 | 0.42 0.85 -0.80 | 0.10 0.04 -0.21 | 0.00 0.35 | 3.61 2.95", "O1 | -0.42 -0.85 0.80 | 0.01 0.08 0.00 | 0.00 0.00 | -1.01 -1.07", "N1 | -0.30 0.56 0.64 | 0.06 0.07 -0.13 | 0.00 0.01 | -1.41 -1.34", "N2 | 0.56 2.46 -0.78 | -0.01 0.08 0.05 | 0.00 0.08 | -2.31 -2.30", "N3 | 1.89 0.09 -0.76 | 0.05 -0.08 0.03 | 0.00 0.08 | -2.31 -2.31", "N4 | -0.44 0.26 -2.09 | -0.12 -0.07 -0.03 | 0.00 0.10 | -2.29 -2.32", "Si1 | -2.10 -1.07 0.75 | 0.03 0.03 -0.01 | 0.00 0.00 | 3.20 3.21", "Si2 | 0.39 0.85 2.23 | -0.01 -0.01 -0.09 | 0.00 0.00 | 3.20 3.20", "Si3 | 0.33 0.75 -3.64 | 0.02 -0.01 0.10 | 0.00 0.10 | 3.18 3.15", "Si4 | -0.88 3.51 -0.73 | 0.00 0.01 0.01 | 0.00 0.02 | 3.19 3.19", "Si5 | 2.73 -0.40 0.74 | 0.01 -0.03 0.00 | 0.00 0.02 | 3.19 3.19", "Si6 | -1.92 -0.80 -2.15 | -0.06 -0.02 -0.01 | 0.00 0.04 | 3.18 3.18", "N5 | -0.49 0.24 -5.07 | 0.02 0.00 0.03 | 0.00 0.00 | -2.39 -2.38"]}, "curves_in_HSE06": {"columns": "x | Q in u½Å | the cell's energy in eV above its own minimum, of P_Si–O_i(+1) | of P_Si–O_i(0). Brackets mark a point that the curve leaves out, as one charge's electrons are changing their state there or before it, and a dash one that wasn't obtained.", "points": ["-1.24 | -2.53 | 2.597 | –", "-0.91 | -1.85 | 1.398 | –", "-0.60 | -1.21 | 0.600 | (1.826)", "-0.29 | -0.59 | 0.141 | (1.389)", "0.00 | 0.00 | 0.000 | (1.120)", "0.25 | 0.51 | 0.105 | 0.755", "0.50 | 1.02 | 0.419 | 0.370", "0.75 | 1.52 | 0.935 | 0.099", "1.00 | 2.03 | 1.644 | 0.000", "1.30 | 2.64 | 2.736 | 0.156", "1.59 | 3.23 | 3.979 | 0.606", "1.89 | 3.84 | 5.443 | 1.398", "2.21 | 4.49 | (7.087) | 2.590"]}, "host_crystal": {"primitive_cell_Å": ["0.0000 0.0000 -2.9061", "3.8027 -6.5865 0.0000", "-7.6055 0.0000 0.0000"], "supercell_matrix": [[0, 2, 1], [0, 1, -1], [-4, -1, 0]], "nearest_image_Å": 13.2, "means_over_directions_in_r²SCAN": {"optical_permittivity": 4.02, "static_permittivity": 7.75, "mean_longitudinal_optical_phonon_meV": 130}, "masses_of_one_band_and_valley_in_HSE06": {"electron": {"density_of_states": 0.71, "harmonic_mean": 0.47}, "hole": {"density_of_states": 1.0, "harmonic_mean": 0.96}}}, "notes_on_the_results": {"notes_with_values_in_HSE06_unless_they_name_another_method": ["This P_Si–O_i(0) lies 2.72 eV above the lowest that was found at that charge, and so is metastable. The level between the two charges' lowest states is at 1.36 eV from the valence band's edge.", "In the search for starts this pair at +1 lay above its separated parts at every Fermi level, so there it isn't bound, and would last only while they can't move.", "In HSE06, DD-r²SCAN, HISS and r²SCAN the carrier changes its orbital on the defect between the minima. The curves keep to one orbital, so barriers beyond that change are less sure.", "In DD-r²SCAN the level stops moving along the line before it reaches the conduction band. An excited state, which an extended curve may follow, or other motions could still take it there, so this doesn't show that electrons are captured slowly."]}, "run_times": ["HSE06 relaxation and search for lower electronic states in our DFT code, 4 runs (169 atoms): 21 to 26 s each on one H100.", "HSE06 in our DFT code: both charges' relaxations, the points of both curves, and the searches for lower electronic states (169 atoms): 154 s on one H100.", "HSE06 relaxation of the perfect supercell, and band edges in the primitive cell, in our DFT code (168 atoms): 12 s on one H200.", "HSE06 electron–phonon couplings with the band edges in our DFT code (169 atoms): 116 s on one H100.", "DD-r²SCAN in our DFT code: both charges' relaxations, the points of both curves, and the searches for lower electronic states (169 atoms): 159 s on one H100.", "DD-r²SCAN relaxation of the perfect supercell, and band edges in the primitive cell, in our DFT code (168 atoms): 16 s on one H200.", "HISS in our DFT code: both charges' relaxations, the points of both curves, and the searches for lower electronic states (169 atoms): 221 s on one H100.", "HISS relaxation of the perfect supercell, and band edges in the primitive cell, in our DFT code (168 atoms): 27 s on one H200.", "r²SCAN in our DFT code: both charges' relaxations, the points of both curves, and the searches for lower electronic states (169 atoms): 621 s on 32 vCPUs (AMD EPYC 9755).", "r²SCAN relaxation of the perfect supercell, and band edges in the primitive cell, in our DFT code (168 atoms): 9 s on 32 vCPUs (AMD EPYC)."]}